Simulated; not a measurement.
{"formula": "ScCo2Ga", "space_group": "P4/mmm", "property": "relaxed structure and formation energy", "method": {"name": "r²SCAN", "program": "dft", "known_error": "On magnetic metals in our tests, it missed measured formation enthalpies by 0.08 eV per atom and volumes by 2% on average. Its competing phases and elements may have used any of our builds. Put on one zero, their energies agreed within 0.13 meV per atom in nine of ten, but about one magnetic run in fifty ended in another state."}, "notes": ["A learned potential took the relaxation's first steps, and DFT finished it. No distortion of lower symmetry was looked for, except any that an order of spins or orbitals brings, so the crystal may be unstable against one.", "The hull is built from a list of measured and predicted phases of these elements, in the same method. Most of those were relaxed by a learned potential and then loosely by DFT, which in a few left the potential's cell as it was.", "In our tests the cohesive energies of 22 transition metals missed by 0.4 eV per atom on average, and a compound carries its elements' errors in proportion.", "The states at the Fermi level are averaged over about 0.1 eV.", "The formation energy is relative to hcp Sc (ferromagnetic in r²SCAN, unlike the real metal; the moments lower that metal by about 40 meV per Sc atom), ferromagnetic fcc Co (lower in r²SCAN than its usual form) and α-Ga.", "r²SCAN puts the magnetic metals Cr, Fe and Co too low in energy beside many of their compounds, so one that has been made can seem unstable, most of all where that element is among its competing phases. In our tests, the formation energies of CoSb, Co₂P, Zr₂Co, HfCo₂, FeGe, FeSi and Cr₃Si lay about 0.1 to 0.2 eV per atom above measured ones, but those of Pt's alloys with Cr or Fe (CrPt₃, FePt, FePt₃ and Fe₃Pt) lay about as far below.", "r²SCAN can give a metal moments that are too large, or that the real one lacks, and can choose the wrong order."], "values": {"formation_energy_eV_per_atom": -0.284, "energy_above_hull_meV_per_atom": 104, "cohesive_energy_eV_per_atom": 4.36, "band_gap_eV": 0.0, "states_at_fermi_level_per_eV_per_atom": 0.05, "unenhanced_sommerfeld_coefficient_mJ_per_K2_per_mol_of_atoms": 0.12, "density_g_per_cm3": 7.18, "volume_Å3_per_atom": 13.45, "magnetic_order": "antiferromagnetic", "kind_of_order_is_decided_in_this_method": true, "net_moment_μB_per_formula_unit": 0.0, "dimensions_of_bonding": 3, "is_polar": false, "nearest_neighbours_Å": {"Co–Ga": 2.6, "Sc–Co": 2.6}, "neighbours": {"Sc": "8 Co at 2.60 Å, 4 Ga at 2.92 Å and 2 Sc at 3.16 Å", "Co": "4 Sc at 2.60 Å, 4 Ga at 2.60 Å and 4 Co at 2.92 Å", "Ga": "8 Co at 2.60 Å and 4 Sc at 2.92 Å"}, "shortest_distances_of_other_pairs_Å": {"Ga–Ga": 3.16}, "lowest_mixture_of_other_formulas": [{"formula": "Sc2Co3Ga", "space_group": "P6_3/mmc", "share_of_atoms": 0.429, "formation_energy_eV_per_atom": -0.416, "structure_is_from": "OQMD"}, {"formula": "Sc3CoGa5", "space_group": "P-62m", "share_of_atoms": 0.321, "formation_energy_eV_per_atom": -0.651, "structure_is_by_analogy": true}, {"formula": "Co", "share_of_atoms": 0.25}], "energy_above_that_mixture_meV_per_atom": 104}, "measured": ["Measured on Co2ScGa (Fm-3m): saturation moment per atom 0.125 μB (at 4.2 or 5 K)."], "structure": {"cell": {"a": 4.129, "c": 3.155}, "sites": [["Sc", "1a", 0, 0, 0], ["Co", "2e", 0, 0.5, 0.5], ["Ga", "1c", 0.5, 0.5, 0]], "relaxed_in": "r²SCAN", "before_relaxation": {"source": "a calculated one from the Open Quantum Materials Database", "space_group": "P4/mmm", "cell": {"a": 4.084, "c": 3.184}, "sites": [["Sc", "1a", 0, 0, 0], ["Co", "2e", 0, 0.5, 0.5], ["Ga", "1c", 0.5, 0.5, 0]]}}, "notes_on_the_results": {"notes": ["Another structure of this formula, one from the Materials Project in space group Fm-3m, lies 54 meV per atom below the crystal. That structure has a formation energy of −0.337 eV per atom and 12.9 Å³ per atom, and is listed with 4 atoms in its primitive cell. On its own mesh of k-points, that structure's gap is zero in r²SCAN.", "It has no gap, as the valence and conduction bands overlap, by at least 0.30 eV."]}, "run_times": {"relaxation_and_ground_state": ["The learned potential PET-OMat, first guess at the structure, which DFT may not use (4 atoms): 8 s on 4 vCPUs (AMD EPYC).", "r²SCAN single point, 11 runs: from 6 s (4 atoms, 800 k-points, light settings) to 49 s (8 atoms, 810 k-points, spin-polarised) on 4 vCPUs, summing to 3.2 min.", "r²SCAN relaxation, 2 runs (4 atoms, 686 k-points, spin-polarised): 16 s (6 steps) and 19 s (5 steps) on 4 vCPUs (Intel Xeon).", "r²SCAN relaxation, 4 runs (spin-polarised): from 12 s (8 atoms, 384 k-points, 6 steps) to 16 s (8 atoms, 350 k-points, 6 steps) on 16 vCPUs, summing to 56 s.", "r²SCAN single point with band energies, 2 runs (8 atoms, 810 k-points, spin-polarised): 18 s (bands at 193 k-points) and 32 s (bands at 612 k-points) on 16 vCPUs (Intel Xeon).", "r²SCAN single point with band energies (8 atoms, 810 k-points, bands at 15 k-points, spin-polarised): 30 s on 4 vCPUs (Intel Xeon).", "Together these used 46 vCPU-minutes."]}}